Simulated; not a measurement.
{"formula": "Cs2SiSeS2", "space_group": "C2/m", "property": "band gap", "method": {"name": "HSE06, without phonons or spin–orbit coupling, but for the values that name the coupling", "program": "dft", "known_error": "In our tests on 150 semiconductors to which it gave 1 to 4 eV, HSE06 missed the measured gap by 0.3 eV on average, and was up to about 1 eV too narrow in ionic ones."}, "notes": ["Coordinates of k are in the reciprocal axes of the conventional cell."], "structure": {"cell": {"a": 13.884, "b": 7.228, "c": 10.026, "beta": 125.58}, "sites": [["Cs", "4i", 0.0837, 0, 0.3511], ["Cs", "4i", 0.3029, 0, 0.1936], ["Si", "4i", 0.3907, 0, 0.8263], ["Se", "4i", 0.2117, 0, 0.7751], ["S", "4g", 0, 0.2765, 0], ["S", "4i", 0.393, 0, 0.6217]], "relaxed_in": "r²SCAN+rVV10", "starting_structure": "a calculated one from the Open Quantum Materials Database"}, "values": {"band_gap_eV": 3.76, "gap_type": "indirect", "valence_top_at": "Γ", "conduction_bottom_at": "zone-boundary point k = (1, 0, −0.5)", "least_direct_gap_eV": 3.87, "least_direct_gap_at": "zone-boundary point k = (1, 0, −0.5)", "band_gap_with_spin_orbit_eV": 3.75}, "ground_state": {"method": "r²SCAN+rVV10", "program": "dft", "energy_above_hull_meV_per_atom": 3, "band_gap_eV": 3.14, "magnetic_order": "none"}, "notes_on_the_results": {"notes": ["The gap with spin–orbit coupling is HSE06's, less the 0.01 eV that the coupling takes from the gap in r²SCAN on this structure."]}, "run_times": {"this_property": ["HSE06 single point with band energies (12 atoms, 16 k-points, bands at 3 k-points): 26 s on 16 vCPUs (Intel Xeon).", "r²SCAN single point, 2 runs (12 atoms): 14 s (30 k-points) and 34 s (100 k-points) on 4 vCPUs (Intel Xeon).", "r²SCAN single point with band energies (12 atoms, 30 k-points, bands at 73 k-points): 9 s on 16 vCPUs (AMD EPYC).", "r²SCAN single point with band energies (12 atoms, 30 k-points, bands at 36 k-points): 36 s on 4 vCPUs (Intel Xeon).", "r²SCAN+SOC single point with band energies (12 atoms, 30 k-points, with a search for the band edges over many further k-points): 23 s on 16 vCPUs (Intel Xeon).", "Together these used 21 vCPU-minutes.", "Of these, the runs added for a study of the band edges with spin–orbit coupling (methods run: r²SCAN, r²SCAN+SOC) used 14 vCPU-minutes.", "A calculation may also rest on runs that weren't added for it."]}}